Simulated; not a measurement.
{"material": "amorphous Mg₀.₇Ta₀.₃O₁.₄₅ on monolayer MoS₂", "family": "amorphous insulators on monolayer channels", "design": {"channel": "MoS2", "host": "Mg", "guest": "Ta", "share": 0.3, "nitrogen": 0}, "what": "one cell of amorphous Mg₀.₇Ta₀.₃O₁.₄₅", "formula": "Mg33Ta14O68", "method": "Quenched from the melt with the learned potential PET-MAD, which also gave the vibrations, and relaxed with its cell in r²SCAN (our DFT code). The gap with vibrations is from one snapshot, so its difference from the gap at rest is noisy. A gap is at Γ. It passes over one filled level for every 20 anions, and up to as many empty ones that are spread over fewer than ten atoms. The optical permittivity is from r²SCAN in VASP.", "check_against_measurements": {"summary": "This method failed its check, against 20 barriers for holes by photoemission on MoS₂ and WS₂ of one or more layers. A change of insulator was 1.31 eV off (root mean square), where 0.5 was allowed and predicting no change gives 1.28. The values were 1.0 eV off, and the worst, one each of TiO₂ and ZnO, 2.5 eV. Three changes of channel on silica were 0.95 eV off, against 0.57. Six conduction edges by internal photoemission were from 0.4 eV too low to 1.4 eV too high. These figures are from before hydrogen was tethered to the anions in the melt. The channel's gap, which the barrier for electrons subtracts, is unchecked, as are the density, the permittivity and the bonds.", "properties": {}}, "caveats": ["By our own rule, a cell is partly crystallised if its cations' strongest Bragg peak is over half a perfect crystal's. Glassy ones have 0.15 to 0.4 of it, and some lie between.", "The hybrid's gaps of these glasses can miss those of real films by about 2 eV either way. Silica's is 9.9 eV against a measured 8.9 (Afanas'ev and Stesmans, 2000)."], "quench_ps": 13.8, "partly_crystallised": false, "density_g_cm3": 5.1, "optical_permittivity_zz": 3.265, "gap_ev": {"r2scan": 4.31, "hse06": 5.377, "dielectric_dependent_pbe0": 6.656, "dielectric_dependent_pbe0_with_vibrations": 6.255}, "cations": {"Mg": {"anions_around": 4.758, "median_bond_angstrom": 2.025}, "Ta": {"anions_around": 5.643, "median_bond_angstrom": 1.969}}, "largest_force_left_ev_angstrom": 0.057, "structure_from_learned_potential": {"lattice_angstrom": [[11.293, 0.0, 0.0], [0.0, 11.293, 0.0], [0.0, 0.0, 11.293]], "sites_fractional": [["O", 0.4447, 0.2707, 0.2606], ["Ta", 0.8055, 0.6156, 0.8615], ["Ta", 0.02, 0.7736, 0.7505], ["O", 0.8472, 0.5173, 0.4607], ["Ta", 0.3161, 0.0255, 0.544], ["O", 0.3241, 0.5545, 0.8833], ["O", 0.7234, 0.2163, 0.9125], ["Mg", 0.6935, 0.1184, 0.0666], ["O", 0.0594, 0.4986, 0.5327], ["O", 0.0822, 0.0355, 0.1182], ["O", 0.9705, 0.711, 0.2054], ["O", 0.3298, 0.395, 0.4563], ["O", 0.9554, 0.9245, 0.6696], ["O", 0.5895, 0.3905, 0.8226], ["O", 0.0976, 0.3281, 0.9244], ["Mg", 0.1413, 0.5442, 0.854], ["Ta", 0.1277, 0.1872, 0.0417], ["O", 0.3287, 0.8948, 0.8896], ["O", 0.5825, 0.1567, 0.7245], ["Ta", 0.0525, 0.2911, 0.7567], ["Mg", 0.74, 0.6585, 0.4471], ["Mg", 0.1849, 0.9268, 0.9986], ["Mg", 0.0459, 0.1824, 0.4496], ["Ta", 0.4764, 0.4719, 0.4995], ["Mg", 0.3451, 0.4124, 0.7883], ["O", 0.1813, 0.8026, 0.1238], ["Mg", 0.5689, 0.9657, 0.7456], ["Mg", 0.6719, 0.8536, 0.2509], ["Mg", 0.9909, 0.4242, 0.0403], ["O", 0.4104, 0.1548, 0.4911], ["O", 0.996, 0.264, 0.1113], ["O", 0.7215, 0.6706, 0.2769], ["O", 0.9124, 0.3616, 0.7216], ["O", 0.8128, 0.0025, 0.9925], ["O", 0.35, 0.8709, 0.4877], ["Mg", 0.8345, 0.6179, 0.1618], ["O", 0.3355, 0.9777, 0.1189], ["O", 0.7653, 0.5261, 0.7178], ["O", 0.4794, 0.0823, 0.9476], ["Ta", 0.0062, 0.4529, 0.3785], ["O", 0.6368, 0.6357, 0.8537], ["Mg", 0.0778, 0.021, 0.7738], ["O", 0.5529, 0.7859, 0.3761], ["O", 0.4377, 0.4727, 0.6588], ["Mg", 0.4246, 0.1473, 0.1214], ["O", 0.747, 0.9845, 0.7352], ["O", 0.5388, 0.5303, 0.1033], ["O", 0.4896, 0.5008, 0.3207], ["Mg", 0.55, 0.6529, 0.2528], ["Mg", 0.7507, 0.3775, 0.4272], ["Mg", 0.597, 0.6819, 0.0097], ["Mg", 0.1858, 0.7145, 0.4615], ["O", 0.0646, 0.8798, 0.872], ["O", 0.2791, 0.5731, 0.1745], ["O", 0.8492, 0.7716, 0.801], ["Mg", 0.3413, 0.0764, 0.8369], ["O", 0.4325, 0.7301, 0.7003], ["Mg", 0.8632, 0.3002, 0.2163], ["Mg", 0.0619, 0.9256, 0.525], ["O", 0.9356, 0.4708, 0.2153], ["O", 0.1801, 0.4171, 0.7326], ["Ta", 0.4876, 0.7676, 0.5246], ["Ta", 0.801, 0.9513, 0.5791], ["O", 0.105, 0.8503, 0.3728], ["O", 0.6031, 0.8656, 0.5956], ["Mg", 0.2972, 0.5228, 0.3333], ["Mg", 0.7579, 0.8622, 0.9195], ["O", 0.5561, 0.7916, 0.1394], ["O", 0.183, 0.0931, 0.9051], ["O", 0.4227, 0.7259, 0.9896], ["O", 0.1744, 0.0125, 0.6301], ["O", 0.704, 0.0696, 0.4964], ["Ta", 0.5477, 0.2358, 0.8658], ["O", 0.7, 0.3697, 0.2571], ["Mg", 0.1893, 0.39, 0.559], ["O", 0.5508, 0.2782, 0.0571], ["Mg", 0.5715, 0.1773, 0.5522], ["O", 0.9046, 0.297, 0.393], ["O", 0.5843, 0.8806, 0.9061], ["Ta", 0.3437, 0.7327, 0.837], ["O", 0.5701, 0.0154, 0.1416], ["O", 0.975, 0.1505, 0.8054], ["O", 0.1274, 0.3356, 0.3728], ["Ta", 0.5506, 0.3805, 0.193], ["O", 0.3809, 0.2553, 0.8349], ["Mg", 0.3056, 0.2362, 0.3644], ["O", 0.7999, 0.1473, 0.1986], ["O", 0.2075, 0.0849, 0.3964], ["Mg", 0.8055, 0.0774, 0.3529], ["O", 0.5871, 0.6103, 0.5378], ["Mg", 0.3791, 0.5663, 0.0431], ["O", 0.1835, 0.708, 0.8006], ["O", 0.8459, 0.4751, 0.9528], ["O", 0.9809, 0.6026, 0.7801], ["O", 0.1251, 0.5866, 0.3341], ["O", 0.1066, 0.2404, 0.606], ["Mg", 0.7691, 0.3678, 0.8319], ["Mg", 0.1891, 0.9544, 0.2523], ["Mg", 0.8215, 0.0925, 0.8478], ["Mg", 0.9348, 0.8169, 0.3359], ["O", 0.4043, 0.0116, 0.685], ["Mg", 0.9037, 0.016, 0.1346], ["O", 0.2594, 0.2245, 0.124], ["O", 0.5962, 0.3517, 0.5028], ["Ta", 0.1226, 0.6564, 0.1609], ["O", 0.0846, 0.5717, 0.022], ["O", 0.8247, 0.8067, 0.4933], ["O", 0.0876, 0.7588, 0.5974], ["Ta", 0.4773, 0.9127, 0.0398], ["Mg", 0.5898, 0.541, 0.7224], ["O", 0.3585, 0.6341, 0.4674], ["O", 0.7765, 0.7012, 0.0146], ["Mg", 0.9165, 0.515, 0.63], ["O", 0.8267, 0.9262, 0.2647], ["O", 0.9295, 0.0384, 0.4778]]}, "structure_after_r2scan": {"lattice_angstrom": [[11.25, -0.021, 0.001], [-0.021, 11.383, 0.074], [0.001, 0.074, 11.246]], "sites_fractional": [["O", 0.4448, 0.2722, 0.2618], ["Ta", 0.8058, 0.6141, 0.8622], ["Ta", 0.0195, 0.7748, 0.7497], ["O", 0.8494, 0.5175, 0.4598], ["Ta", 0.3154, 0.0262, 0.543], ["O", 0.3245, 0.5566, 0.8817], ["O", 0.7237, 0.215, 0.9124], ["Mg", 0.6936, 0.1167, 0.0671], ["O", 0.0607, 0.4958, 0.5344], ["O", 0.0814, 0.0336, 0.1187], ["O", 0.9696, 0.711, 0.2043], ["O", 0.331, 0.3969, 0.4579], ["O", 0.9541, 0.9243, 0.6689], ["O", 0.5895, 0.3897, 0.8232], ["O", 0.0972, 0.3243, 0.9254], ["Mg", 0.1417, 0.5473, 0.8503], ["Ta", 0.1286, 0.1855, 0.0428], ["O", 0.3289, 0.8958, 0.8905], ["O", 0.583, 0.1556, 0.7253], ["Ta", 0.0528, 0.2893, 0.7577], ["Mg", 0.7429, 0.6584, 0.4499], ["Mg", 0.1835, 0.926, 0.9987], ["Mg", 0.0462, 0.1829, 0.4515], ["Ta", 0.4788, 0.472, 0.5001], ["Mg", 0.3452, 0.4134, 0.7906], ["O", 0.1821, 0.7974, 0.1194], ["Mg", 0.5677, 0.9629, 0.7419], ["Mg", 0.6684, 0.8595, 0.2496], ["Mg", 0.9932, 0.4233, 0.0406], ["O", 0.4094, 0.1567, 0.4917], ["O", 0.0017, 0.2645, 0.1171], ["O", 0.7221, 0.6716, 0.2798], ["O", 0.9131, 0.3608, 0.7208], ["O", 0.8106, 0.0005, 0.9922], ["O", 0.3505, 0.8736, 0.4873], ["Mg", 0.8334, 0.6173, 0.1647], ["O", 0.3353, 0.9747, 0.1212], ["O", 0.7654, 0.5259, 0.7182], ["O", 0.4793, 0.0828, 0.9515], ["Ta", 0.0078, 0.4527, 0.3799], ["O", 0.6364, 0.6359, 0.8526], ["Mg", 0.0763, 0.021, 0.7722], ["O", 0.5501, 0.7897, 0.3729], ["O", 0.4376, 0.4734, 0.6594], ["Mg", 0.4271, 0.1455, 0.1238], ["O", 0.7457, 0.9822, 0.7354], ["O", 0.5382, 0.5298, 0.1016], ["O", 0.4909, 0.501, 0.3209], ["Mg", 0.5515, 0.6537, 0.2548], ["Mg", 0.7519, 0.379, 0.427], ["Mg", 0.5962, 0.6814, 0.0085], ["Mg", 0.185, 0.7164, 0.4599], ["O", 0.0641, 0.8799, 0.8711], ["O", 0.2762, 0.5693, 0.1743], ["O", 0.8486, 0.77, 0.8006], ["Mg", 0.3418, 0.0766, 0.8377], ["O", 0.4327, 0.7335, 0.6998], ["Mg", 0.8648, 0.3005, 0.217], ["Mg", 0.0594, 0.9253, 0.523], ["O", 0.9389, 0.4718, 0.2146], ["O", 0.1795, 0.4172, 0.735], ["Ta", 0.4866, 0.7675, 0.5219], ["Ta", 0.7979, 0.9502, 0.5781], ["O", 0.104, 0.8521, 0.3708], ["O", 0.6047, 0.8643, 0.5929], ["Mg", 0.2978, 0.5257, 0.3356], ["Mg", 0.7575, 0.8614, 0.9172], ["O", 0.557, 0.7899, 0.1379], ["O", 0.1818, 0.0933, 0.9042], ["O", 0.4213, 0.7257, 0.9903], ["O", 0.1727, 0.0108, 0.6281], ["O", 0.7018, 0.0693, 0.4955], ["Ta", 0.5478, 0.2353, 0.8652], ["O", 0.7015, 0.3711, 0.2562], ["Mg", 0.1915, 0.3901, 0.5616], ["O", 0.5517, 0.2774, 0.0579], ["Mg", 0.5712, 0.1778, 0.5522], ["O", 0.9053, 0.2988, 0.3945], ["O", 0.5827, 0.8812, 0.906], ["Ta", 0.3435, 0.7351, 0.8371], ["O", 0.5721, 0.0111, 0.1452], ["O", 0.9734, 0.1488, 0.8049], ["O", 0.1291, 0.336, 0.3742], ["Ta", 0.551, 0.3808, 0.1918], ["O", 0.3807, 0.2551, 0.8342], ["Mg", 0.3044, 0.2394, 0.3659], ["O", 0.8014, 0.1485, 0.197], ["O", 0.207, 0.0861, 0.3956], ["Mg", 0.8044, 0.0772, 0.3522], ["O", 0.5868, 0.6118, 0.5358], ["Mg", 0.3774, 0.5668, 0.043], ["O", 0.1834, 0.711, 0.7994], ["O", 0.8465, 0.4727, 0.9527], ["O", 0.9812, 0.6033, 0.7796], ["O", 0.1243, 0.5891, 0.3358], ["O", 0.1101, 0.2399, 0.6078], ["Mg", 0.7697, 0.3678, 0.8325], ["Mg", 0.1908, 0.9575, 0.2538], ["Mg", 0.8189, 0.0916, 0.8466], ["Mg", 0.9333, 0.8157, 0.3339], ["O", 0.4034, 0.0125, 0.6851], ["Mg", 0.9027, 0.0153, 0.1341], ["O", 0.2625, 0.2203, 0.1229], ["O", 0.5983, 0.3531, 0.5061], ["Ta", 0.1207, 0.6541, 0.1588], ["O", 0.0842, 0.5714, 0.0188], ["O", 0.8256, 0.8073, 0.4937], ["O", 0.0843, 0.7585, 0.5954], ["Ta", 0.477, 0.9116, 0.0408], ["Mg", 0.5897, 0.5405, 0.7235], ["O", 0.3587, 0.6373, 0.4659], ["O", 0.7762, 0.6984, 0.0146], ["Mg", 0.9179, 0.515, 0.6313], ["O", 0.8258, 0.9275, 0.2656], ["O", 0.9284, 0.0403, 0.4778]]}, "run_times": ["r²SCAN and HSE06 on the channel in our DFT code, 2 runs (3 to 12 atoms): 8 to 30 s each on 16 vCPUs (AMD EPYC, Intel Xeon).", "melt, quench and vibrations of the glass with PET-MAD, 6 runs (115 atoms): 2,219 to 2,625 s each on 4 vCPUs (AMD EPYC).", "r²SCAN relaxation of the glass in our DFT code, 6 runs (115 atoms): 159 to 523 s each on 16 vCPUs (AMD EPYC).", "levels of the glass in our DFT code, once with HSE06 and twice with dielectric-dependent PBE0, 6 runs (115 atoms): 299 to 588 s each on 16 vCPUs (AMD EPYC).", "melt and quench of the film with PET-MAD, 16 runs (142 atoms): 859 to 3,323 s each on 4 vCPUs (AMD EPYC, Intel Xeon).", "relaxation of the sheet on the film with PET-MAD and D3, 16 runs (178 atoms): 377 to 754 s each on 4 vCPUs (AMD EPYC, Intel Xeon).", "r²SCAN+rVV10 relaxation of the stack in our DFT code, 16 runs (178 atoms): 63 to 123 s each on 16 vCPUs (AMD EPYC)."]}